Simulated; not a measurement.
{"formula": "PdCu3Al4", "space_group": "P4/mmm", "property": "plasma frequency and Fermi velocity", "method": {"name": "r²SCAN", "program": "The DFT code and BoltzTraP2 26.3.1", "known_error": "In our tests on 28 metals, its plasma frequencies missed the measured ones by 13% in the median and were mostly too high, most of all in the magnets Fe and FeSn, at 1.7 and 2.6 times the measured."}, "notes": ["BoltzTraP2 interpolated the bands from 2976 irreducible k-points. The sums over the Fermi surface are at 300 K, without spin–orbit coupling. The plasma frequency is Drude's, unscreened. All electrons are taken to have one mean free path λ, which isn't calculated. Correlations that make electrons heavier are left out."], "structure": {"cell": {"a": 3.009, "c": 11.695}, "sites": [["Pd", "1a", 0, 0, 0], ["Cu", "1b", 0, 0, 0.5], ["Cu", "2g", 0, 0, 0.2573], ["Al", "2h", 0.5, 0.5, 0.1314], ["Al", "2h", 0.5, 0.5, 0.377]], "relaxed_in": "r²SCAN", "starting_structure": "a calculated one from the Alexandria database"}, "values": {"plasma_frequency_eV": 5.6, "rms_fermi_velocity_1e5_m_per_s": 9.08, "resistivity_times_mean_free_path_1e-16_ohm_m2": 15.5, "lowest_plasma_frequency_eV": 4.02, "highest_plasma_frequency_eV": 6.25, "resistivity_times_mean_free_path_along_best_axis_1e-16_ohm_m2": 12.9, "resistivity_times_mean_free_path_along_worst_axis_1e-16_ohm_m2": 25.9}, "ground_state": {"method": "r²SCAN", "program": "dft", "energy_above_hull_meV_per_atom": 37, "magnetic_order": "none"}, "notes_on_the_results": {"notes": ["The plasma frequency is 6.25 eV in the ab plane and 4.02 along c, with a root mean square of 5.60. On their own k-mesh, these sums have 0.19 states per eV and atom at the Fermi level.", "The resistivity times λ is 12.9 × 10⁻¹⁶ Ω m² in the ab plane and 25.9 along c, with a harmonic mean of 15.5."]}, "run_times": {"this_property": ["r²SCAN single point with band energies, 2 runs (8 atoms, 400 k-points): 13 s (bands at 84 k-points) and 17 s (bands at 198 k-points) on 4 vCPUs (AMD EPYC).", "r²SCAN single point with band energies, 9 runs (8 atoms, 400 k-points): from 9 s (bands at 468 k-points) to 18 s (bands at 1,224 k-points) on 16 vCPUs (AMD EPYC), summing to 1.7 min.", "BoltzTraP2, band interpolation and Boltzmann transport, 5 runs (8 atoms, 6 bands): from 11 s (84 irreducible k-points) to 75 s (2,976 irreducible k-points) on 4 vCPUs (AMD EPYC), summing to 2.1 min.", "Together these used 38 vCPU-minutes."]}}